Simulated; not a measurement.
{"property": "capture of carriers at a defect's level", "host": "wurtzite GaN", "formula": "GaN", "space_group": "P6_3mc", "defect": "Al on a site of Ga next to Zn on a site of Ga", "symbol": "Al_Ga–Zn_Ga", "level": "(0/-1)", "series": ["Capture at the levels of Al_Ga–Zn_Ga in wurtzite GaN", "Capture at the (0/-1) level of Al_Ga in wurtzite GaN, alone and with a neighbouring defect", "Capture at the (0/-1) level of Zn_Ga in wurtzite GaN, alone and with a neighbouring defect"], "method": "Every value is calculated by DFT, and not measured, in our plane-wave PAW DFT code. Each is under its method's name: the screened hybrid HSE06; DD-r²SCAN, which is r²SCAN with a share of 1/ε∞ = 0.184 of unscreened exact exchange; the middle-range hybrid HISS; or plain r²SCAN, whose gap is too narrow. The cell has 156 sites, on r²SCAN's lattice, with one mean-value k-point and smooth cutoffs centred on 480 eV (HSE06 and HISS) and 510 eV (DD-r²SCAN and r²SCAN). Each charge's start came from a search of many sites, shapes and spins in r²SCAN and HSE06, on an earlier build. HSE06 relaxed those starts. To find two states that a downhill path joins, one charge's structure is then given the other charge and relaxed. Each method relaxed both states at those spins, and followed each along the line through the minima, with closed shells kept unpolarised. Lower electronic states were searched for at both minima's structures, and not at the other points. The points take a looser SCF tolerance than the default, which moved a test's energy by under 0.2 meV. Where the carrier leaves its orbital on the defect, the difference of the two curves is extended as a straight line. Levels have Kumagai and Oba's correction (Phys. Rev. B 89, 195205), and count from that method's own band edges. The ions beyond the cell are added, as a second vibration that a point charge displaces, to the relaxation energies, Huang–Rhys factors, light, barriers and cross-sections. Cross-sections follow Alkauskas, Yan and Van de Walle (Phys. Rev. B 90, 075202), on each method's anharmonic curves. All take HSE06's electron–phonon coupling with the bands within 26 meV of the edge, uncorrected for the cell's charge, and a point charge's Sommerfeld factor at HSE06's harmonic mean mass. That analysis is by our own code. There is no spin–orbit coupling, dispersion term, vibrational entropy or narrowing of the gap by vibrations.", "lab_check": {"result": "This kind missed most of the marks that were set before it was compared with measurements. Only its levels passed. The figures are HSE06's, mostly for Si, Ge and GaN, and no gate oxide or silicon nitride was checked.", "levels": "Passed in HSE06 and DD-r²SCAN, and missed in the other two. 55 of 57 were found, and missed by 0.13 eV on average (10% of the gap), and by up to 0.67. DD-r²SCAN's missed by 0.13, HISS's by 0.18 and r²SCAN's by 0.28. Differences within a host missed by 0.14 eV, which is 90% of their mean size, though those over 0.2 eV had the right sign in 93% of pairs. The only three in oxides (Ga₂O₃ and ZnO) were all about 0.4 eV too shallow (34 to 71% of their depth). HSE06's gaps of GaN and AlN are 8% too narrow, and the other hybrids' 5 to 16% too wide. Oxides' gaps may be further off.", "relaxation_energies": "Missed. 20 were too large by 0.17 eV on average (53% of the measured mean), as an offset and not a factor, and the other hybrids' were larger still. In GaN about 0.07 eV of that comes from how the measured ones are defined. Changes within a host were good to 28%, and those over 0.1 eV had the right sign in 96% of pairs. Ten phonon energies were 37% too low, largely as they leave out the ions beyond the cell.", "light": "Missed. All 16 energies were too low, by 0.45 eV on average (17%; DD-r²SCAN's missed by 12% and HISS's by 11%) and by up to 1.3 in ZnO, though changes over 0.2 eV within a host all had the right sign. Ten widths in GaN were within 11% on average, but their order was unreliable.", "cross_sections": "Missed badly. 30 of 44 got a value. The 16 that release under three times their relaxation energy were off by a median factor of 10, and by up to 10⁵. The other 14 were off by a median factor of about 6,000, and by up to 10¹⁰ or more, nearly all too low, as were all 7 at attractive centres.", "barriers": "Missed. The cross-sections' own had a value for only 11, which missed by 0.02 eV on average, or as much as their size. Of the 16 classical barriers on the curves, 8 were under 0.1 eV, and the rest were 0.12 to 2.3 eV. So a high barrier or a small cross-section here doesn't show that the real capture is slow."}, "known_error": "A random sample, of 69 levels of 25 defects, was repeated in HSE06 in a cell about twice as large, at one k-point. In gaps over 2 eV the levels moved by 0.3% of the gap on average, the relaxation energies by 1.5% of their mean and the barriers by 5% of theirs. In narrower gaps those were 1.3%, 7% and 27%, the last mostly in a few cases. Cross-sections typically moved under twofold, but at worst by over 10⁵ (in Ge). By the later, fuller set of those repeats, about one in nine distances between the minima, and one in seven Huang–Rhys factors, moved by 10% or more. Searching 26 crossings in all coordinates changed their barriers by about 20% of their mean, and lowered 5 by over 0.1 eV. In a small cell, VASP's HSE06 repeated 172 sums of the two relaxation energies to 0.3% of their mean in the wider gaps, and to 0.5% in the narrower. In one more it ended in another electronic state, and was 55% higher. A barrier that rests on an extended curve is rough. Searching 61 defects again, with three times the random moves, found a lower state at 7 of their 183 stable charges (4%).", "definitions": "Q is the mass-weighted distance along the straight line from the higher charge's minimum (x = 0) to the lower's (x = 1). A charge's relaxation energy is its energy at the other's structure above its own minimum. Its phonon energy is from the cell's curvature along Q about that minimum, and its Huang–Rhys factor counts the phonons in its relaxation. A barrier on the curves is the least classical energy at which the two states meet, with the carrier at its band's edge. Tunnelling or a crossing off the line can make a real activation energy far lower, and a repulsive centre's field adds to it. Marcus's is (released − λ)²/4λ, for the mean relaxation energy λ, where the two are within twofold. A capture is inverted if it releases more than the final charge's relaxation energy. Light's energies are vertical ones, between the level and that band's edge. They're given where they lie in the gap and both charges keep the carrier on the defect, and don't show that it glows. A width is at half height, for a Gaussian. It takes one vibration along the line for all those in the cell, and so is narrower than they would give wherever soft and stiff ones both take part. A cross-section is for direct capture by many phonons alone, into one final structure, and is the coefficient over √(3kT/m), with the density-of-states mass. It leaves out capture through excited or hydrogen-like states, other vibrations, Auger capture and light, so a real one can be far larger. The carrier is taken to be in its band, though many oxides trap holes by themselves. A host's atom between the sites, with an empty site beside it, has sometimes just swung aside by about 1 Å, with its bonds whole. A small v is a vacancy.", "notes_with_values_in_HSE06_unless_they_name_another_method": ["Some of these results are doubtful; see the notes after them."], "band_gap_eV": {"HSE06": 3.21, "DD-r²SCAN": 3.69, "HISS": 4.06, "r²SCAN": 2.36}, "level_above_valence_band_eV": {"HSE06": 0.33, "DD-r²SCAN": 0.59, "HISS": 0.67, "r²SCAN": 0.16}, "distance_between_the_minima_u½Å": {"HSE06": 1.68, "DD-r²SCAN": 2.04, "HISS": 2.62, "r²SCAN": 0.42}, "longest_move_of_an_atom_Å": {"HSE06": 0.15, "DD-r²SCAN": 0.19, "HISS": 0.26, "r²SCAN": 0.02}, "part_of_each_relaxation_energy_from_ions_beyond_the_cell_eV": 0.14, "states": [{"charge": 0, "net_spin_μB": 1, "structure_in_HSE06": "One Al lies on a 4-fold site of Ga, with 4 N at 1.87 to 1.91 Å. One Zn lies on a 4-fold site of Ga, with 4 N at 1.98 to 2.25 Å. Those two atoms are 3.18 Å apart.", "relaxation_is_a_rough_one_from_an_extended_curve_in": "HSE06, DD-r²SCAN and HISS", "relaxation_energy_eV": {"HSE06": 0.38, "DD-r²SCAN": 0.48, "HISS": 0.67, "r²SCAN": 0.17}, "phonon_energy_meV": {"HSE06": 25, "DD-r²SCAN": 25, "HISS": 26, "r²SCAN": 33}, "Huang_Rhys_factor": {"HSE06": 11.0, "DD-r²SCAN": 15.0, "HISS": 22.0, "r²SCAN": 2.3}}, {"charge": -1, "net_spin_μB": 0, "structure_in_HSE06": "One Al lies on a 4-fold site of Ga, with 4 N at 1.86 to 1.91 Å. One Zn lies on a 4-fold site of Ga, with 4 N at 2.03 Å. Those two atoms are 3.16 Å apart.", "relaxation_energy_eV": {"HSE06": 0.59, "DD-r²SCAN": 0.73, "HISS": 0.99, "r²SCAN": 0.18}, "phonon_energy_meV": {"HSE06": 39, "DD-r²SCAN": 38, "HISS": 37, "r²SCAN": 41}, "Huang_Rhys_factor": {"HSE06": 13.0, "DD-r²SCAN": 17.0, "HISS": 24.0, "r²SCAN": 2.4}}], "electron_capture": {"reaction": "Al_Ga–Zn_Ga(0) + e⁻ → Al_Ga–Zn_Ga(-1)", "centre": "neutral", "energy_released_eV": {"HSE06": 2.89, "DD-r²SCAN": 3.1, "HISS": 3.39, "r²SCAN": 2.2}, "barrier_rests_on_an_extended_curve_in": "r²SCAN", "barrier_on_the_curves_eV": {"r²SCAN": "over 2.5"}, "Marcus's_barrier_eV": {"HSE06": "over 2.5", "DD-r²SCAN": "over 2.5", "HISS": 1.98, "r²SCAN": "over 2.5"}, "emitted_light_eV": {"HSE06": 2.3, "DD-r²SCAN": 2.37, "HISS": 2.41, "r²SCAN": 2.02}, "its_width_at_0_K_eV": {"HSE06": 0.43, "DD-r²SCAN": 0.45, "HISS": 0.47, "r²SCAN": 0.29}, "doubts_on_the_cross_section": "In HSE06 the capture releases over three times its relaxation energy, where one vibration gives far too little, and other routes usually take over.", "direct_multiphonon_cross_section_at_300_K_cm²": {"HSE06": "under 1e-24", "DD-r²SCAN": "under 1e-24", "HISS": "under 1e-24", "r²SCAN": "under 1e-24"}, "in_HSE06": {"coupling_eV_per_u½Å": 0.0091, "coupling_taken_at": "Al_Ga–Zn_Ga(0)", "Sommerfeld_factor_at_300_K": 1.0}}, "hole_capture": {"reaction": "Al_Ga–Zn_Ga(-1) + h⁺ → Al_Ga–Zn_Ga(0)", "centre": "attractive", "energy_released_eV": {"HSE06": 0.33, "DD-r²SCAN": 0.59, "HISS": 0.67, "r²SCAN": 0.16}, "barrier_rests_on_an_extended_curve_in": "HSE06, DD-r²SCAN and HISS", "barrier_on_the_curves_eV": {"HSE06": 0.0, "DD-r²SCAN": 0.01, "HISS": 0.0, "r²SCAN": 0.0}, "Marcus's_barrier_eV": {"HSE06": 0.01, "DD-r²SCAN": 0.0, "HISS": 0.01, "r²SCAN": 0.0}, "absorbed_light_that_frees_the_carrier_eV": {"HSE06": 0.91, "DD-r²SCAN": 1.32, "HISS": 1.65, "r²SCAN": 0.34}, "doubts_on_the_cross_section": "The coupling along the line is very weak, as it is where symmetry forbids it, so other vibrations, or a band just past the edge, may carry the capture. An attractive centre often captures much faster through its hydrogen-like states.", "direct_multiphonon_cross_section_at_300_K_cm²": {"HSE06": 5.9e-16, "DD-r²SCAN": 7.2e-16, "HISS": 1.3e-15, "r²SCAN": 7.3e-17}, "its_range_among_the_hybrids_in_decades": 0.3, "in_HSE06": {"coupling_eV_per_u½Å": 0.0021, "coupling_taken_at": "Al_Ga–Zn_Ga(0)", "Sommerfeld_factor_at_300_K": 12.0, "coefficient_at_300_K_cm³_per_s": 5.9e-09, "cross_section_cm²": {"150 K": 1.3e-15, "450 K": 3.5e-16}, "its_activation_energy_near_300_K_eV": -0.03}}, "agreement_between_methods": {"the_level_lies": {"in the gap's lower half": "HSE06, DD-r²SCAN, HISS and r²SCAN"}, "the_lower_barrier_on_the_curves_is": {"the hole's": "HSE06, DD-r²SCAN, HISS and r²SCAN"}, "the_electron's_capture_is": {"inverted": "HSE06, DD-r²SCAN, HISS and r²SCAN"}, "the_hole's_capture_is": {"not inverted": "HSE06, HISS and r²SCAN", "inverted": "DD-r²SCAN"}, "range_of_λ_among_the_hybrids_as_percent_of_its_mean": 54}, "atoms_in_HSE06": {"orbital_that_takes_the_carrier": "By Löwdin's projections at x = 0.5 and one k-point, which can make like atoms differ, it has 39% on N7 (mostly p), 5% on N6 (mostly p) and 5% on N5 (mostly p), and 12% on the half of the atoms that is furthest from the defect.", "bonds_and_near_distances_that_change_most_Å_from_0_to_-1": ["N7–Zn1 2.254 → 2.031", "N1–Zn1 1.980 → 2.035", "N6–Zn1 1.977 → 2.029", "N5–Zn1 1.975 → 2.026", "N7–Ga1 1.954 → 1.908", "N7–Ga3 1.953 → 1.908"], "columns": "atom | place at x = 0, in Å from the defect's middle | move to x = 1, in Å | moments at x = 0 and 1, in μB | Bader charges likewise", "nearest_atoms": ["Al1 | -0.80 -1.38 0.07 | 0.00 0.02 0.00 | 0.00 0.00 | 2.48 2.48", "Zn1 | 0.80 1.38 -0.07 | 0.00 0.00 0.14 | 0.06 0.00 | 1.12 1.12", "N1 | -0.85 0.39 -0.55 | 0.00 0.00 -0.03 | 0.04 0.00 | -1.85 -1.89", "N2 | -2.35 -2.28 -0.54 | 0.00 0.00 0.00 | 0.00 0.00 | -1.88 -1.88", "N3 | 0.77 -2.27 -0.55 | 0.00 0.00 0.00 | 0.00 0.00 | -1.88 -1.88", "N4 | -0.79 -1.38 1.98 | 0.00 0.01 0.00 | 0.00 0.00 | -1.87 -1.87", "N5 | 2.46 0.43 -0.56 | 0.00 0.00 -0.03 | 0.04 0.00 | -1.65 -1.68", "N6 | 0.80 3.29 -0.56 | 0.00 0.00 -0.03 | 0.04 0.00 | -1.65 -1.68", "Ga1 | -0.83 0.43 2.65 | 0.06 0.04 0.00 | 0.01 0.00 | 1.69 1.68", "Ga2 | 2.45 0.44 2.66 | -0.06 0.03 0.00 | 0.01 0.00 | 1.69 1.69", "Ga3 | 0.81 3.28 2.67 | 0.00 -0.07 0.00 | 0.01 0.00 | 1.69 1.69"]}, "curves_in_HSE06": {"columns": "x | Q in u½Å | the cell's energy in eV above its own minimum, of Al_Ga–Zn_Ga(0) | of Al_Ga–Zn_Ga(-1). Brackets mark a point that the curve leaves out, as one charge's electrons are changing their state there or before it, and a dash one that wasn't obtained.", "points": ["-3.14 | -5.29 | 2.593 | 5.854", "-2.32 | -3.90 | 1.399 | 3.979", "-1.55 | -2.61 | 0.610 | 2.492", "-0.86 | -1.44 | 0.179 | 1.404", "0.00 | 0.00 | 0.000 | 0.445", "0.25 | 0.42 | 0.012 | 0.258", "0.50 | 0.84 | 0.045 | 0.118", "0.75 | 1.26 | (0.086) | 0.031", "1.00 | 1.68 | (0.119) | 0.000", "1.54 | 2.59 | (0.293) | 0.161", "2.03 | 3.42 | (0.771) | 0.635", "2.48 | 4.17 | (1.577) | 1.443", "2.91 | 4.89 | (2.785) | 2.656"]}, "host_crystal": {"primitive_cell_Å": ["3.1839 0.0000 0.0000", "-1.5920 2.7574 0.0000", "0.0000 0.0000 5.1846"], "supercell_matrix": [[3, -1, 1], [-2, -3, 2], [1, -2, -2]], "nearest_image_Å": 12.6, "means_over_directions_in_r²SCAN": {"optical_permittivity": 5.43, "static_permittivity": 9.95, "mean_longitudinal_optical_phonon_meV": 91}, "masses_of_one_band_and_valley_in_HSE06": {"electron": {"density_of_states": 0.2, "harmonic_mean": 0.2}, "hole": {"density_of_states": 1.4, "harmonic_mean": 0.51}}}, "notes_on_the_results": {"notes_with_values_in_HSE06_unless_they_name_another_method": ["In r²SCAN the carrier's orbital reaches across much of the cell, so its values may depend on the cell's size."]}, "run_times": ["HSE06 relaxation and search for lower electronic states in our DFT code, 3 runs (156 atoms): 19 to 25 s each on one H100.", "HSE06 in our DFT code: both charges' relaxations, the points of both curves, and the searches for lower electronic states (156 atoms): 270 s on one H100.", "HSE06 relaxation of the perfect supercell, and band edges in the primitive cell, in our DFT code (156 atoms): 19 s on one H200.", "HSE06 electron–phonon couplings with the band edges in our DFT code (156 atoms): 119 s on one H100.", "DD-r²SCAN in our DFT code: both charges' relaxations, the points of both curves, and the searches for lower electronic states (156 atoms): 233 s on one H100.", "DD-r²SCAN relaxation of the perfect supercell, and band edges in the primitive cell, in our DFT code (156 atoms): 17 s on one H200.", "HISS in our DFT code: both charges' relaxations, the points of both curves, and the searches for lower electronic states (156 atoms): 257 s on one H100.", "HISS relaxation of the perfect supercell, and band edges in the primitive cell, in our DFT code (156 atoms): 28 s on one H200.", "r²SCAN in our DFT code: both charges' relaxations, the points of both curves, and the searches for lower electronic states (156 atoms): 806 s on 32 vCPUs (AMD EPYC 9755).", "r²SCAN relaxation of the perfect supercell, and band edges in the primitive cell, in our DFT code (156 atoms): 12 s on one H200."]}